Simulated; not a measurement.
{"film": "amorphous In–Ga oxide (In:Ga = 1:2)", "defect": "an oxygen vacancy", "method": "Plane-wave PAW DFT in VASP 6.6.1, with the potentials In_d, Ga_d_GW, Zn, O and H, at 450 eV, in a periodic amorphous cell of about 72 metal atoms, made self-consistent at the one k-point (¼, ¼, ¼). Each run begins with a rough one in PBEsol, which in a charged cell gives a BRMIX warning, as it starts from neutral atoms. Every run is a single point at a structure that r²SCAN relaxed in our DFT code, in a cell that a learned potential had quenched. A defect's structure is a minimum from a search about one site. It needn't be the lowest there, nor its charge the stable one. The cell has one defect for about 100 O, and a uniform background cancels any charge. Its O are matched to the perfect film's by the least movement, which also names any vacant site, and a distance from the defect is from the nearest of that site and its H. r²SCAN and LAK are meta-GGAs, and HSE06 is a screened hybrid. A shift is a core electron's binding energy, as XPS sees it, less its element's mean in the perfect cell. An initial-state shift has no hole, and is that of the depth of r²SCAN's 1s level, for the metals too. A shift with the hole comes from the cost in total energy of taking an electron from one atom's O 1s, In 3d, Ga 2p or Zn 2p shell and out of the cell, while the valence electrons relax, without spin, and the atoms and the other core electrons are held. That cost less the 1s level's depth is set against its mean over eight O, or two atoms of that metal, drawn at random from the perfect cell, and the difference is added to the initial-state shift. A defect's cell is aligned with the perfect one on the levels of the half of the atoms that lie furthest from the defect. The atoms described are any hydroxyl's O, the nearest metal to any H on metal and, where electrons are trapped, the nearby metal or pair of metals whose spheres gain most s electrons in r²SCAN. Beside an H, those must also match the metals that hold the electrons in our DFT code. If that leaves no O or no metal, the most changed one is added, which is that within 4 Å whose 1s level the defect moves most, up or down. In, Ga and Zn count as bonded to O within 2.65, 2.35 and 2.5 Å, and to H within 2.45, 2.2 and 2.25, and H to O within 1.3.", "film's_making": "The film is modelled by 8 cubic, periodic and stoichiometric cells of 180 atoms, with no surface and no hydrogen of their own. A learned potential cooled each from a melt, at 10 K/ps from 1,900 to 700 K, at no pressure. r²SCAN relaxed the cells to zero pressure, though a cube keeps a shear stress of about 1 GPa, and aged them: it put a vacancy (neutral, and +2) or a proton at each O, or a hydride beside each metal atom, relaxed, undid that and relaxed again, and kept any form that was over 0.04 eV lower with no O–O or metal–metal bond. A wider search can still find lower ones. A sputtered or ALD film isn't made so, and its structure may differ.", "known_errors": "An initial-state shift can have the wrong sign beside a defect: in our first 450 or so defects, r²SCAN's hole added 0.4 to 1.0 eV at a hydroxyl, and took 0.3 to 1.0 eV from a metal with trapped electrons, 0.2 ± 0.1 from a hydride's metal and 0.1 ± 0.2 from an O beside a vacancy. Beside a charged defect that was alone, with no free carriers, the shifts would be roughly 0.2 eV higher for each positive charge and lower for each negative one, which can be 100% of them, and that isn't added. The few drawn atoms leave the zero of the shifts with a hole unsure by about 0.04 eV, or 8% of a shift of 0.5 eV. In five defects' cells, a cutoff of 600 eV or four k-points moved r²SCAN's shifts by at most 0.01 eV, or 2% of their mean size. Between gases, such shifts were within about 5% of those of PySCF with all electrons, though each metal had only two or three gases. No larger cell was tried, and no second code has repeated a film.", "lab_check": "Against hydroxyls' measured O 1s shifts in eight crystalline hydroxides and oxyhydroxides, r²SCAN's were 14% (0.16 eV) off on average, mostly too small, which passes our bar of 25%. LAK's and HSE06's were 12% off. In amorphous InGaZnO₄, ZnGa₂O₄ and ZnAl₂O₄, seven separations of O 1s from a metal's line, less the same in that metal's own oxide, were 92% (0.23 eV) off in r²SCAN, which misses that bar, though the sources themselves scatter by 0.1 to 0.3 eV. The shifts of metal–metal bonds in GaSe and InSe had the right sign and were 33% too small, but are too few for a test. No shift at a vacancy or a hydride was checked.", "series": "XPS shifts: oxygen vacancies in amorphous In–Ga oxide (In:Ga = 1:2)", "cell": {"name": "cell 1, site 140, from a later search", "atoms_with_no_defect": "In24 Ga48 O108", "side_Å": 13.02, "film's_density_g/cm³": 5.82}, "charge": "+2", "metals_about_the_vacant_site_in_the_perfect_film": "InGa2", "atoms_within_4_Å_of_the_defect_or_described_below,_by_their_numbers_in_this_cell,_xyz_in_Å": "the vacant site: 0.00 0.00 0.00; O 168: 0.19 -0.03 1.90; Ga 69: -1.48 0.42 1.43; O 96: -1.94 1.02 -0.32; Ga 24: -0.41 -2.19 -0.19; O 160: -1.93 -1.41 0.76; O 130: 1.42 -1.94 -0.94; In 22: -0.12 2.05 -2.10; O 178: 0.49 -2.63 1.37; O 115: -1.59 -1.68 -1.95; O 125: 1.41 2.70 -0.99; O 121: -0.31 2.53 2.13; In 8: -3.15 -0.64 -0.89; Ga 39: 0.91 1.28 2.96; Ga 37: 0.71 -1.71 2.98; O 111: 0.76 -1.00 -3.32; O 177: -1.57 1.05 -3.08; In 5: 3.46 -0.95 -0.73; Ga 50: -1.03 -0.68 -3.48; In 0: 0.53 3.76 0.62; O 133: 3.73 0.68 0.66; O 134: -2.79 1.14 2.46; O 158: -1.39 3.59 -0.64; Ga 44: -2.88 2.40 -1.19; O 175: 2.20 -0.37 3.31", "about_this_form": ["A wider search in r²SCAN has since found a lower form at this site and charge."], "atoms": [{"line": "O 1s of atom 134", "is": "the most changed O within 4 Å", "neighbours_(and_how_many_O_each_metal_has)": "Ga at 1.82 Å (4 O), Ga at 1.85 Å (4 O), In at 2.16 Å (6 O)", "from_the_defect_Å": 3.89, "in_the_perfect_film": "Ga at 1.85 Å (5 O), Ga at 1.91 Å (6 O), In at 2.07 Å (6 O)", "moved_from_there_Å": 0.06, "initial-state_shift_in_r²SCAN_eV": 0.34, "of_which_the_change_from_the_perfect_film_eV": 0.88, "shift_with_the_hole_eV": {"r²SCAN": 0.53, "LAK": 0.54, "HSE06": 0.55}}, {"line": "Ga 2p of atom 69", "is": "the most changed metal within 4 Å", "neighbours": "O at 1.80, 1.82, 1.90 and 1.99 Å; nearest metal Ga at 2.97 Å", "from_the_defect_Å": 2.1, "in_the_perfect_film": "O at 1.86, 1.91, 1.96, 1.96, 2.15 and 2.20 Å; nearest metal Ga at 2.87 Å", "moved_from_there_Å": 0.25, "initial-state_shift_in_r²SCAN_eV": 0.36, "of_which_the_change_from_the_perfect_film_eV": 0.74, "shift_with_the_hole_eV": {"r²SCAN": 0.34, "LAK": 0.35, "HSE06": 0.35}}], "other_atoms_within_4_Å": {"columns": "the atom (and its neighbours), its distance from the defect in Å, its initial-state shift in r²SCAN, and the change in that from the perfect film, in eV", "rows": ["O 168 (Ga3) 1.91 -0.01 0.77", "O 96 (InGa2, was InGa3) 2.21 0.73 0.81", "Ga 24 (5 O) 2.23 0.37 0.61", "O 160 (In2Ga2) 2.51 0.66 0.70", "O 130 (In2Ga2) 2.58 0.41 0.28", "In 22 (5 O) 2.93 0.56 0.62", "O 178 (InGa2) 3.01 -0.55 0.23", "O 115 (In2Ga2, was In2Ga) 3.02 0.67 0.66", "O 125 (In2Ga) 3.20 0.20 0.56", "O 121 (In2Ga, was In2Ga2) 3.32 -0.04 -0.17", "In 8 (6 O) 3.34 0.61 0.56", "Ga 39 (5 O) 3.35 -0.10 0.21", "Ga 37 (5 O) 3.50 -0.13 0.53", "O 111 (Ga3, was InGa3) 3.55 0.10 -0.08", "O 177 (InGa, was InGa2) 3.61 0.27 0.07", "In 5 (5 O) 3.67 0.50 0.24", "Ga 50 (4 O) 3.69 -0.02 -0.15", "In 0 (5 O) 3.84 0.14 0.24", "O 133 (InGa2) 3.85 0.56 0.14", "O 158 (In3Ga2, was In2Ga2) 3.90 0.73 0.47", "Ga 44 (5 O, was 6 O) 3.94 0.71 0.65", "O 175 (InGa3, was InGa2) 3.99 0.42 0.31"]}, "initial-state_shifts_in_r²SCAN_of_the_cell's_107_O": {"mean_change_from_the_perfect_film_of_the_14_within_4_Å_eV": 0.4, "greatest_eV": {"here": 1.5, "at_the_same_sites_in_the_perfect_film": 0.63}, "number_over_+0.8_eV": {"here": 3, "at_the_same_sites_in_the_perfect_film": 0}}, "rough_addition_to_the_shifts_beside_the_defect_if_it_were_alone,_with_no_background_or_free_carriers,_as_a_point_charge_in_the_film's_calculated_static_permittivity_eV": 0.4, "mean_seconds_for_one_hole_on_16_vCPUs,_with_the_last_two_starting_from_r²SCAN's_orbitals": {"the start in PBEsol": 248, "r²SCAN": 412, "LAK": 546, "HSE06": 2840}, "run_times": ["r²SCAN ground state, with core levels and field gradients, in VASP, 2 runs (179 to 180 atoms): 533 to 691 s each on 16 vCPUs (AMD EPYC, Intel Xeon).", "single points with a core hole in r²SCAN, then LAK, then HSE06, in VASP, 2 runs (179 atoms): 3,853 to 4,244 s each on 16 vCPUs (AMD EPYC, Intel Xeon).", "LAK ground state, with core levels and field gradients, in VASP (179 atoms): 893 s on 16 vCPUs (AMD EPYC).", "HSE06 ground state, with core levels and field gradients, in VASP (179 atoms): 3,100 s on 16 vCPUs (Intel Xeon)."]}